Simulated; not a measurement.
{"material": "amorphous SiO₂/largely crystalline HfO₂ with an oxide layer of 50% La and 50% Y", "family": "dipole layers between amorphous silica and largely crystalline hafnia", "design": {"dopant": "Y", "codopant": "La", "share": 50}, "added_cations_1e14_per_cm2": {"La": 3.63, "Y": 3.63}, "method": "Learned potentials made this structure. NEP89 quenched the two films, and PET-MAD relaxed them, and then, with every mass set to 25 u, melted the middle of the stack at 5000 K, held it at 3200 K for 4.5 ps, cooled it to 1400 K in 9 ps and then to 100 K, and relaxed it. r²SCAN at 500 eV (PAW, Γ point, dipole correction) then relaxed it for up to 12 steps, towards 0.12 eV/Å. Atoms tagged 0 stayed where the potentials put them, and those tagged 2 moved as one body. The undoped stacks' and crystalline oxides' values were calculated beforehand in the DFT code, with the same PAW files. A threshold shift is the vacuum step of a blank, which is the same stack with a layer of HfO₂, less this stack's.", "check_against_measurements": "This method missed its check: for six elements, differences between mean shifts were 0.32 V off, where 0.25 was allowed and predicting no change gives 0.44. That supports a large change's direction, and not its size. The other quantities are unchecked. Measured with Y alone, in other stacks: −0.14 V for 0.1 nm of its oxide, and −0.22 V for 0.7 nm (Zheng et al., IEEE Transactions on Electron Devices, 2022).", "limits": "There is no silicon channel, gate metal or fixed charge, and the layer was put at the interface by hand. The potentials have no explicit long-range electrostatics. PET-MAD's energies favour large dipoles more than r²SCAN's do, so it probably exaggerates differences between layers. The slab's free faces can set its gap. The melt's height is fixed by an assumed volume for each oxide, which the added thickness mostly repeats.", "note": "This is one small glass. Its step scatters from glass to glass by 0.6 to 1.2 V, depending on the layer, so only the mean of many is a prediction. A state's shares are as the DFT code divides it among the atoms, and another division would give other shares.", "zero_of_the_shifts": "The blank only adds HfO₂ to HfO₂, which should shift nothing, yet its vacuum step lies 0.26 ± 0.05 V from that of the stack with no layer, for an unknown cause. So the zero of these shifts is unsure by about that much, and those from the blank were mostly more negative than the measured ones.", "threshold_shift_of_all_cells_V": {"mean": -0.47, "standard_error": 0.073, "cells": 127, "mean_from_the_stack_with_no_layer": -0.209}, "r2SCAN": {"vacuum_step_hafnia_less_silica_eV": -2.097, "slab_gap_eV": 4.058, "highest_filled_state_shares": {"O": 0.95, "Si": 0.04, "Hf": 0.0, "La": 0.0, "Y": 0.0}, "lowest_empty_state_shares": {"O": 0.4, "Si": 0.0, "Hf": 0.6, "La": 0.0, "Y": 0.0}, "threshold_shift_V": 0.807, "largest_force_left_eV_per_angstrom": 0.683, "dopants": {"La": {"effective_coordination_number": 4.92, "oxygen_bond_angstrom": 2.419, "share_of_its_oxygens_on_Si": 0.47, "share_of_its_oxygens_on_Hf": 0.42}, "Y": {"effective_coordination_number": 5.8, "oxygen_bond_angstrom": 2.32, "share_of_its_oxygens_on_Si": 0.18, "share_of_its_oxygens_on_Hf": 0.73}}, "Si_O_Si_bridges": 45, "oxygens_on_one_Si": 7, "O_O_bonds": 0}, "structure_from_the_learned_potentials": {"cell_angstrom": [10.5, 10.5, 30.0], "elements": "O Si O Si O O O Si Si Si Si O O O O O O O Si O O O O O O O O Si Si O O O Si Si Si Si O O O O O Si O Si Si O O Si O O O Si Si Si O O Si O O O O O O O O O O Si Si O O Si O O O Hf Hf O O O O Hf Hf O O Hf O O O Hf Hf O Hf O O O O O O Hf Hf Hf O Hf Hf O O O O O O O O O Hf Hf Hf O O O O Hf Hf O O O Hf O O Hf O Hf Hf O Hf O O O O Hf O O O O La La O O La O Y O La Y O Y O O Y O O O O O", "tags": "00011100100010000111001100100010110000110000111000011111110011111011111012211122112222122111112111222211121111111112222122222211112121212212222211111111111111111111", "positions_angstrom": [[5.39, 8.342, 6.1], [2.246, 3.444, 6.184], [2.34, 6.485, 8.168], [3.848, 7.887, 11.373], [8.896, 5.141, 10.86], [2.567, 0.166, 14.212], [1.194, 2.421, 5.466], [0.856, 8.887, 6.682], [7.586, 4.085, 10.346], [4.861, 2.137, 6.798], [2.404, 6.354, 6.539], [0.125, 1.775, 7.791], [9.657, 9.437, 10.605], [1.341, 10.381, 6.245], [5.27, 7.155, 8.416], [6.27, 3.005, 6.81], [5.158, 4.375, 8.659], [3.85, 3.056, 10.704], [2.597, 2.193, 11.243], [5.954, 5.166, 13.802], [3.773, 2.955, 5.891], [7.704, 4.504, 8.694], [8.155, 7.191, 15.069], [5.092, 8.576, 10.615], [3.962, 6.274, 6.17], [1.108, 8.76, 8.28], [2.557, 7.83, 10.405], [6.443, 4.4, 7.663], [5.823, 9.786, 6.714], [7.312, 9.922, 6.125], [7.495, 0.334, 10.615], [1.628, 7.661, 5.944], [5.928, 6.022, 12.42], [7.812, 1.4, 11.812], [0.986, 2.712, 8.771], [5.941, 8.342, 9.271], [6.418, 5.698, 6.671], [5.719, 9.681, 8.342], [3.12, 0.734, 11.77], [0.897, 9.748, 12.415], [4.353, 1.982, 8.35], [0.433, 1.247, 6.288], [5.031, 0.62, 6.24], [8.786, 10.09, 6.677], [9.814, 9.722, 12.184], [3.42, 8.84, 12.624], [4.429, 6.501, 11.979], [1.553, 7.498, 9.181], [9.752, 8.802, 6.414], [9.444, 0.815, 5.826], [1.853, 4.984, 5.849], [1.431, 4.368, 13.114], [10.445, 5.194, 10.422], [2.406, 10.121, 12.731], [9.176, 8.574, 13.111], [2.626, 5.029, 13.953], [7.746, 8.158, 13.848], [6.415, 2.794, 10.09], [0.121, 3.906, 9.418], [8.699, 10.322, 8.293], [7.516, 8.33, 9.607], [6.554, 5.025, 11.308], [6.859, 7.339, 12.724], [0.298, 6.627, 9.728], [1.595, 1.877, 10.013], [2.088, 3.343, 7.783], [0.891, 5.135, 11.756], [8.33, 9.744, 9.739], [4.93, 3.008, 9.498], [8.399, 2.884, 11.372], [8.176, 2.004, 17.558], [5.295, 6.881, 6.814], [5.838, 7.541, 20.918], [7.786, 0.516, 24.53], [7.458, 9.266, 22.716], [1.521, 7.651, 18.711], [4.999, 2.047, 20.469], [0.928, 7.676, 20.745], [10.227, 0.521, 24.479], [4.929, 9.272, 22.52], [8.009, 9.724, 17.115], [4.229, 2.52, 17.28], [1.096, 4.016, 23.005], [2.535, 4.015, 24.532], [4.976, 7.52, 24.478], [8.932, 5.766, 24.105], [5.878, 9.378, 18.652], [7.786, 4.016, 24.534], [2.209, 2.266, 22.717], [4.501, 8.481, 17.341], [7.384, 0.405, 18.565], [8.628, 7.817, 20.829], [7.444, 3.907, 18.11], [5.611, 7.03, 16.721], [2.536, 0.515, 24.531], [8.586, 2.683, 14.999], [6.23, 0.44, 20.83], [3.38, 2.666, 19.484], [7.458, 2.267, 22.718], [3.68, 5.765, 24.106], [3.681, 9.264, 24.105], [6.346, 4.017, 23.006], [2.898, 0.944, 17.502], [9.913, 9.136, 20.351], [2.065, 0.816, 19.341], [2.208, 9.266, 22.717], [3.601, 5.537, 19.55], [2.493, 7.963, 16.899], [9.117, 0.648, 12.611], [0.867, 3.941, 20.854], [0.853, 5.71, 18.634], [3.515, 8.367, 19.261], [8.899, 0.476, 19.903], [5.768, 1.772, 18.592], [2.107, 4.273, 19.166], [1.095, 0.516, 23.006], [8.932, 2.266, 24.107], [10.227, 4.021, 24.475], [10.181, 2.273, 22.521], [0.112, 0.83, 15.876], [7.787, 7.516, 24.531], [1.096, 7.516, 23.003], [8.931, 9.266, 24.106], [2.536, 7.514, 24.529], [10.18, 9.275, 22.52], [10.179, 5.775, 22.52], [4.896, 9.268, 20.424], [8.711, 3.727, 19.826], [0.751, 2.383, 18.813], [5.432, 5.73, 20.233], [2.208, 5.764, 22.717], [9.988, 2.327, 20.407], [6.345, 7.516, 23.005], [1.085, 9.691, 18.652], [6.345, 0.515, 23.005], [9.86, 7.784, 18.582], [7.458, 5.765, 22.719], [10.227, 7.521, 24.476], [5.953, 3.874, 20.814], [3.681, 2.265, 24.107], [4.931, 2.272, 22.523], [4.976, 4.02, 24.478], [4.977, 0.518, 24.477], [4.929, 5.775, 22.522], [10.457, 3.157, 16.316], [5.037, 0.534, 14.114], [4.62, 2.447, 15.386], [1.914, 2.904, 12.51], [4.325, 5.173, 15.438], [4.412, 9.854, 16.007], [7.907, 7.276, 17.208], [5.56, 4.12, 17.398], [8.313, 4.252, 13.548], [1.899, 10.093, 16.18], [2.679, 3.87, 17.184], [9.526, 5.97, 20.213], [3.643, 0.4, 20.536], [7.074, 9.572, 14.294], [8.554, 0.544, 15.354], [6.706, 1.652, 12.932], [8.642, 4.911, 16.984], [0.149, 4.16, 14.106], [7.116, 5.821, 19.073], [0.773, 0.598, 20.914]]}, "structure_after_r2SCAN": {"cell_angstrom": [10.5, 10.5, 30.0], "elements": "O Si O Si O O O Si Si Si Si O O O O O O O Si O O O O O O O O Si Si O O O Si Si Si Si O O O O O Si O Si Si O O Si O O O Si Si Si O O Si O O O O O O O O O O Si Si O O Si O O O Hf Hf O O O O Hf Hf O O Hf O O O Hf Hf O Hf O O O O O O Hf Hf Hf O Hf Hf O O O O O O O O O Hf Hf Hf O O O O Hf Hf O O O Hf O O Hf O Hf Hf O Hf O O O O Hf O O O O La La O O La O Y O La Y O Y O O Y O O O O O", "tags": "00011100100010000111001100100010110000110000111000011111110011111011111012211122112222122111112111222211121111111112222122222211112121212212222211111111111111111111", "positions_angstrom": [[5.39, 8.342, 6.1], [2.246, 3.444, 6.184], [2.34, 6.485, 8.168], [3.868, 7.837, 11.344], [8.867, 5.085, 10.862], [2.459, 0.129, 14.119], [1.194, 2.421, 5.466], [0.856, 8.887, 6.682], [7.591, 4.01, 10.334], [4.861, 2.137, 6.798], [2.404, 6.354, 6.539], [0.125, 1.775, 7.791], [9.699, 9.336, 10.512], [1.341, 10.381, 6.245], [5.27, 7.155, 8.416], [6.27, 3.005, 6.81], [5.158, 4.375, 8.659], [3.923, 3.02, 10.712], [2.656, 2.156, 11.187], [5.97, 5.001, 13.622], [3.773, 2.955, 5.891], [7.704, 4.504, 8.694], [8.21, 6.809, 14.735], [5.092, 8.586, 10.616], [3.962, 6.274, 6.17], [1.108, 8.76, 8.28], [2.558, 7.819, 10.41], [6.443, 4.4, 7.663], [5.823, 9.786, 6.714], [7.312, 9.922, 6.125], [7.551, 0.281, 10.656], [1.628, 7.661, 5.944], [5.934, 5.856, 12.25], [7.917, 1.313, 11.871], [0.986, 2.712, 8.771], [5.941, 8.342, 9.271], [6.418, 5.698, 6.671], [5.719, 9.681, 8.342], [3.148, 0.672, 11.686], [0.967, 9.529, 12.271], [4.353, 1.982, 8.35], [0.433, 1.247, 6.288], [5.031, 0.62, 6.24], [8.786, 10.09, 6.677], [9.878, 9.596, 12.084], [3.472, 8.812, 12.614], [4.44, 6.446, 11.912], [1.553, 7.498, 9.181], [9.752, 8.802, 6.414], [9.444, 0.815, 5.826], [1.853, 4.984, 5.849], [1.471, 4.345, 12.982], [10.4, 5.197, 10.392], [2.403, 10.075, 12.629], [9.214, 8.475, 13.035], [2.694, 5.05, 13.722], [7.783, 7.872, 13.605], [6.478, 2.689, 9.989], [0.121, 3.906, 9.418], [8.699, 10.322, 8.293], [7.51, 8.315, 9.593], [6.422, 4.924, 11.067], [6.957, 7.12, 12.426], [0.275, 6.636, 9.712], [1.628, 1.865, 9.985], [2.088, 3.343, 7.783], [0.899, 5.127, 11.683], [8.342, 9.71, 9.718], [4.984, 2.986, 9.479], [8.33, 2.851, 11.489], [7.755, 1.414, 17.08], [5.295, 6.881, 6.814], [5.648, 6.804, 20.431], [7.59, -0.138, 24.124], [7.262, 8.612, 22.311], [1.477, 6.93, 18.354], [4.827, 1.395, 20.078], [0.783, 7.056, 20.35], [10.031, -0.134, 24.073], [4.734, 8.618, 22.114], [7.926, 9.185, 16.768], [4.076, 1.975, 17.012], [0.9, 3.362, 22.6], [2.339, 3.36, 24.126], [4.78, 6.866, 24.073], [8.736, 5.112, 23.7], [5.81, 8.706, 18.276], [7.59, 3.362, 24.128], [2.013, 1.612, 22.312], [4.403, 7.869, 17.006], [7.208, -0.192, 18.172], [8.459, 7.289, 20.321], [7.399, 3.397, 17.623], [5.559, 6.454, 16.415], [2.34, -0.139, 24.126], [9.002, 2.293, 14.902], [6.086, -0.192, 20.442], [3.196, 2.079, 19.132], [7.262, 1.613, 22.312], [3.485, 5.111, 23.701], [3.486, 8.61, 23.699], [6.15, 3.363, 22.601], [2.563, 0.571, 16.971], [9.808, 8.528, 19.886], [1.925, 0.208, 18.92], [2.012, 8.612, 22.311], [3.308, 5.02, 19.195], [2.466, 7.188, 16.525], [9.269, 0.543, 12.54], [0.678, 3.299, 20.476], [0.615, 5.072, 18.286], [3.429, 7.741, 18.859], [8.78, -0.101, 19.454], [5.459, 1.012, 18.179], [1.897, 3.688, 18.83], [0.899, -0.138, 22.6], [8.736, 1.612, 23.701], [10.031, 3.367, 24.07], [9.985, 1.619, 22.116], [0.028, -0.006, 15.466], [7.591, 6.862, 24.125], [0.9, 6.862, 22.598], [8.735, 8.612, 23.7], [2.34, 6.86, 24.124], [9.984, 8.621, 22.114], [9.984, 5.12, 22.114], [4.809, 8.577, 20.041], [8.628, 3.097, 19.264], [0.602, 1.789, 18.388], [5.302, 4.982, 19.556], [2.012, 5.11, 22.311], [9.832, 1.701, 19.978], [6.15, 6.862, 22.6], [1.134, 9.036, 18.172], [6.149, -0.139, 22.599], [9.824, 7.234, 18.173], [7.263, 5.111, 22.314], [10.031, 6.867, 24.07], [5.773, 3.244, 20.413], [3.485, 1.611, 23.702], [4.735, 1.617, 22.117], [4.78, 3.366, 24.072], [4.781, -0.137, 24.072], [4.734, 5.12, 22.116], [11.177, 2.18, 15.635], [5.024, 0.141, 13.916], [4.674, 2.128, 15.198], [1.952, 2.842, 12.464], [4.297, 4.719, 15.207], [4.205, 9.274, 15.704], [7.857, 6.805, 16.903], [5.366, 3.655, 17.595], [8.442, 4.231, 13.94], [1.797, 9.323, 15.832], [2.582, 3.392, 16.839], [9.348, 5.382, 19.84], [3.51, -0.255, 20.073], [6.94, 9.172, 14.107], [8.456, 0.197, 15.063], [6.892, 1.322, 13.112], [8.086, 4.59, 16.283], [0.3, 4.062, 14.052], [7.179, 5.243, 18.717], [0.638, -0.022, 20.465]]}, "run_times": ["melt and quench of 2 cells with the learned potential PET-MAD, 64 runs (164 atoms): 2,555 to 6,030 s each on 4 vCPUs (AMD EPYC, Intel Xeon).", "r²SCAN relaxation, 128 runs (164 atoms): 91 to 1,056 s each on 16 vCPUs (AMD EPYC, Intel Xeon).", "HSE06 single point, 4 runs (164 atoms): 394 to 1,043 s each on 16 vCPUs (AMD EPYC, Intel Xeon)."]}